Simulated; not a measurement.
{"formula": "SrAu4Zn2", "space_group": "I4/mmm", "property": "optical response and colour of a metal", "method": {"name": "r²SCAN", "program": "dft", "known_error": "In our tests on 21 metals, its reflectance near 633 nm missed the measured one by 4 percentage points in the median, but by 19 to 28 in copper, TiN and AuAl₂, and in an earlier test by 38 in VN."}, "notes": ["The spectrum is that of independent particles, without local fields or spin–orbit coupling. The free electrons' damping isn't calculated, but taken as 0.1 eV. The transitions between bands are smeared by 0.1 eV, and their lifetimes, which would smooth peaks and dips, are left out.", "A reflectance is a flat surface's at normal incidence, and the colour is that of its mirror reflection in daylight. They and ε are means over polarisations. The film is free-standing and has that mean ε, and the sunlight is AM1.5G. The sphere is far smaller than the wavelength, and a value for a range is a mean over photon energy. The dip is the lowest clear local minimum from 390 to 750 nm, and its place is only rough.", "r²SCAN puts the filled d bands of Au too high, so any transitions from them begin too low, in a true metal by some tenths of an eV.", "The lowest plasmon is taken as the first energy at which ε₁ rises through zero with an ε₂ under 2, or under 5 if that zero is sharp."], "values": {"unscreened_plasma_energy_of_free_electrons_eV": 5.46, "least_unscreened_plasma_energy_over_polarisations_eV": 5.38, "polarisation_of_plasmon_and_onset": "none, as they are those of the mean ε", "lowest_plasmon_eV": null, "interband_onset_eV": null, "reflectance_percent": {"450 nm": 68, "550 nm": 69, "633 nm": 69, "650 nm": 67}, "permittivity_at_633_nm": {"ε1": -13, "ε2": 28}, "dip_in_reflectance": {"wavelength_nm": 720, "reflectance_percent": 63}, "interband_ε2": {"0.5 eV": 37, "0.75 eV": 29, "1 eV": 33, "1.25 eV": 29, "1.5 eV": 29, "2 eV": 25, "3 eV": 6.4, "5 eV": 4.5}, "plasmonic_quality_−ε1/ε2_at_633_nm": 0.49, "colour_CIELAB": {"L*": 87, "a*": -1, "b*": 1, "C*": 2}, "sunlight_absorbed_by_an_opaque_piece_percent": 32, "daylight_through_a_10_nm_film_percent": 21, "width_of_hyperbolic_range_eV": 0.0, "absorption_of_a_small_sphere_in_water_um2_per_um3": {"400 to 700 nm": 19, "700 to 1350 nm": 4.7}, "mean_interband_ε2_from_800_to_2500_nm": 30}, "structure": {"cell": {"a": 7.067, "c": 5.348}, "sites": [["Sr", "2a", 0, 0, 0], ["Au", "8h", 0.3024, 0.3024, 0], ["Zn", "4d", 0, 0.5, 0.25]], "relaxed_in": "r²SCAN", "starting_structure": "a calculated one from the Alexandria database"}, "ground_state": {"method": "r²SCAN", "program": "dft", "energy_above_hull_meV_per_atom": 31, "magnetic_order": "none"}, "notes_on_the_results": {"notes": ["The free electrons' plasma energy is 5.46 eV (5.4 across c and 5.6 along c). The mean ε₁ first rises through zero at 7.03 eV, but with an ε₂ of 2.8 that is too damped to count as a plasmon. With such a loss a zero counts only if its width is under a fifth of its energy, and this one's width is 3.38 eV. The mean ε has no plasmon up to 23 eV.", "The mean ε₂ of the transitions between bands is already over 1 at 0.3 eV, the lowest energy that is looked at, so no onset is given.", "At 633 nm, depending on the polarisation, it reflects 70% across c and 65% along c, a contrast of 5 points.", "The absorption of a small sphere of it in water has no strong, clear peak between 0.5 and 5 eV, but rises to 108 μm² per μm³ by 5 eV. The sphere's plasmon needs ε₁ near −3.5 and a small ε₂.", "From 6.97 eV to 7.33 eV, ε₁ is negative for one polarisation and positive for another, and that is the widest of several such stretches. But to count as hyperbolic it has to be larger in size than ε₂ in both, and no such range is 0.05 eV wide. Within that stretch it comes nearest at 7.07 eV, where ε is 0.28 + 2.7i across c and −0.30 + 3.1i along c."]}, "run_times": {"this_property": ["r²SCAN single point with independent-particle optics (7 atoms, 8×8×8 k-mesh, 101 bands, k·p interpolation between the k-points): 62 s on 4 vCPUs (AMD EPYC)."]}}